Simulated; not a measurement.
{"formula": "La2NTeF", "space_group": "I-4m2", "property": "infrared spectrum", "method": {"name": "r²SCAN, from the harmonic vibrations at Γ and the Born charges", "program": "dft", "known_error": "In our tests of r²SCAN on 200 measured infrared and Raman lines of 41 crystals, half of the frequencies were within 1.6% and nine in ten within 7%, soft ones worst, but no intensity was compared with a measurement."}, "notes": ["By symmetry, the optical modes are A1, seen in Raman spectra alone; and 3B2 + 4E, seen in both Raman and infrared spectra.", "Only a few kinds of bond are examined in naming a mode's motion, so it may also stretch others.", "The lines are at their harmonic, transverse frequencies. Stability away from Γ wasn't calculated. Intensities are areas, averaged over directions and for a mole of the formula as it's written. A relative one has the largest as 100, and is null where symmetry forbids the line. Brackets give the direction of the field that is absorbed. Only the main shares of the kinetic energy are given.", "The values leave out spin–orbit coupling.", "The remaining notes are on the crystal's structure and ground state.", "The gap in r²SCAN is typically 20 to 30% too narrow, by our tests.", "With spin–orbit coupling a gap in r²SCAN is usually too narrow, so it needn't be nearer the real one than the gap without."], "values": {"infrared_active_lines": 7, "strongest_line_cm-1": 284, "its_intensity_km_per_mol": 2624, "total_intensity_km_per_mol": 4969, "highest_polar_longitudinal_frequency_cm-1": 524, "lines": [{"frequency_cm-1": 66, "symmetry": "E (⊥ c)", "relative_intensity": 19, "raman_active": true, "kinetic_energy": "Te 54%, La 46%"}, {"frequency_cm-1": 92, "symmetry": "B2 (∥ c)", "relative_intensity": 5, "raman_active": true, "kinetic_energy": "Te 70%, La 30%"}, {"frequency_cm-1": 92, "symmetry": "E (⊥ c)", "relative_intensity": 3, "raman_active": true, "kinetic_energy": "La 76%, Te 17%"}, {"frequency_cm-1": 187, "symmetry": "A1", "relative_intensity": null, "raman_active": true, "kinetic_energy": "La 100%"}, {"frequency_cm-1": 260, "symmetry": "B2 (∥ c)", "relative_intensity": 0, "raman_active": true, "kinetic_energy": "F 90%", "motion": "stretches La–F"}, {"frequency_cm-1": 284, "symmetry": "E (⊥ c)", "relative_intensity": 100, "raman_active": true, "kinetic_energy": "N 51%, F 35%", "motion": "stretches La–N and La–F"}, {"frequency_cm-1": 397, "symmetry": "E (⊥ c)", "relative_intensity": 10, "raman_active": true, "kinetic_energy": "F 56%, N 43%", "motion": "stretches La–F and La–N"}, {"frequency_cm-1": 423, "symmetry": "B2 (∥ c)", "relative_intensity": 51, "raman_active": true, "kinetic_energy": "N 89%", "motion": "stretches La–N"}]}, "structure": {"cell": {"a": 4.139, "c": 13.339}, "sites": [["La", "4e", 0, 0, 0.3449], ["N", "2c", 0, 0.5, 0.25], ["Te", "2a", 0, 0, 0], ["F", "2d", 0, 0.5, 0.75]], "relaxed_in": "r²SCAN", "starting_structure": "a calculated one from the Alexandria database"}, "ground_state": {"method": "r²SCAN", "program": "dft", "energy_above_hull_meV_per_atom": 79, "magnetic_order": "none"}, "notes_on_the_results": {"notes": ["The Born charges, as means over directions and each element's atoms, are 4.26 for La, −4.09 for N, −2.61 for Te and −1.82 for F. A line's dipole needn't follow from the mean Born charges, since their principal values run from 3.20 to 5.66 for La.", "The remaining notes are on the crystal's structure and ground state.", "The crystal lies 79 meV per atom above another structure of this formula, one from our own calculations in space group Cmme."]}, "run_times": {"this_property": ["r²SCAN DFPT Γ-point phonons, permittivity and Born charges with their ground state (5 atoms, 147 k-points, further k-points of its own for the field's response): 2.8 min on 4 vCPUs (Intel Xeon)."]}}